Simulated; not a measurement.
{"material": "amorphous Al₀.₅B₀.₅O₀.₉₁N₀.₃₉ on 4H-SiC", "family": "amorphous insulators on GaN and silicon carbide", "design": {"channel": "4H-SiC", "host": "B", "guest": "Al", "share": 0.5, "nitrogen": 0.3}, "what": "one periodic stack of amorphous Al₀.₅B₀.₅O₀.₉₁N₀.₃₉ and 4H-SiC(0001), with two interfaces", "formula": "Al27B27C120H24N24O57Si120", "method": "Quenched from the melt with the learned potential PET-MAD, and partly relaxed in r²SCAN with the channel's inner planes held. The barriers use this stack's line-up, HSE06 edges for the channel, and dielectric-dependent PBE0 edges for the vibrating glass. The channel is two mirrored halves, whose backs are capped with hydrogen and face each other across a gap.", "check_against_measurements": {"summary": "Barriers for holes were compared with 18 photoemission values from three groups, mostly of simple oxides on GaN. A change of insulator within one group's values was 0.63 eV off, against 1.03 eV for predicting no change, but among the metal oxides alone it was hardly better than predicting no change. Barriers for electrons failed the same check (1.6 eV off, no better than no change), and oxynitrides, the interface's own dipole and the other properties are unchecked.", "properties": {"barrier for holes": {"bar": "missed, with an error in a change of 0.63 eV, where 0.5 was allowed and predicting no change gives 1.03", "least_change_taken_as_resolved": "0.65 eV"}}, "failed": {"barrier for electrons": "an error in a change of 1.63 eV, against a bar of 0.50 and 1.60 for predicting no change"}}, "known_limit": "Against 12 measured cases on GaN and SiC, ten of this method's conduction edges were within about 0.8 eV, as often high as low. MgO's was about 3 eV too low, and that of an oxide of Al and Ti 1.5 eV too high. So a change in the barrier for electrons between insulators was no better than predicting none.", "caveats": ["By our own rule, a cell is partly crystallised if its cations' strongest Bragg peak is over half a perfect crystal's. Glassy ones have 0.15 to 0.4 of it, and some lie between.", "The hybrid's gaps of these glasses can miss those of real films by about 2 eV either way. Silica's is 9.9 eV against a measured 8.9 (Afanas'ev and Stesmans, 2000), and MgO's barriers on GaN are 2.3 eV for holes and 0.1 for electrons, against a measured 1.2 and 2.8 (Supardan and colleagues, 2019)."], "against_photoemission": "This very pair wasn't compared. In the check's Al₂O₃ on 4H-SiC, the insulator's conduction edge over the channel's valence edge is 0.82 eV below one group's measured value, and the barrier for holes is 0.71 eV above one group's measured value. In the check's Al₂Hf₂O₇ on 4H-SiC, the insulator's conduction edge over the channel's valence edge is 0.24 eV below one group's measured value, and the barrier for holes is 1.01 eV above one group's measured value. Nitrogen moves the valence edge, and this design may miss by another amount.", "quench_ps": 14.1, "partly_crystallised": false, "strongest_bragg_peak_of_the_cations": 0.149, "barriers_ev": {"electrons": 0.347, "holes": 3.318}, "r2scan_gap_at_one_k_point_ev": 1.745, "largest_force_left_ev_angstrom": 0.068, "structure_from_learned_potential": {"lattice_angstrom": [[9.228, 5.328, 0.0], [-9.228, 5.328, 0.0], [0.0, 0.0, 46.152]], "sites_fractional": [["Si", 0.9997, 0.5006, 0.595], ["Si", 0.1672, 0.8373, 0.5951], ["Si", 0.004, 0.0068, 0.5928], ["Si", 0.1662, 0.344, 0.5927], ["Si", 0.3415, 0.6768, 0.5951], ["Si", 0.3342, 0.1807, 0.5965], ["Si", 0.5054, 0.5098, 0.595], ["Si", 0.6745, 0.8455, 0.5938], ["Si", 0.5011, 0.0113, 0.5945], ["Si", 0.6668, 0.3328, 0.5943], ["Si", 0.8435, 0.6732, 0.5947], ["Si", 0.8332, 0.1665, 0.5929], ["C", 0.17, 0.6697, 0.5816], ["C", 0.3316, 0.0077, 0.5816], ["C", 0.169, 0.1753, 0.5798], ["C", 0.3377, 0.5091, 0.5807], ["C", 0.5037, 0.8421, 0.5806], ["C", 0.5023, 0.34, 0.5812], ["C", 0.6738, 0.6749, 0.5817], ["C", 0.8377, 0.0047, 0.5788], ["C", 0.6683, 0.1696, 0.5795], ["C", 0.8335, 0.5033, 0.5807], ["C", 0.0032, 0.8382, 0.5803], ["C", 0.997, 0.3359, 0.5795], ["Si", 0.1676, 0.6671, 0.5401], ["Si", 0.3327, 0.0018, 0.5402], ["Si", 0.1675, 0.168, 0.5393], ["Si", 0.3342, 0.5019, 0.5396], ["Si", 0.5003, 0.8349, 0.5397], ["Si", 0.4999, 0.3341, 0.54], ["Si", 0.6681, 0.6678, 0.54], ["Si", 0.8338, 0.0006, 0.5387], ["Si", 0.6667, 0.1669, 0.5391], ["Si", 0.833, 0.5003, 0.5397], ["Si", 0.0005, 0.8338, 0.5394], ["Si", 0.999, 0.3336, 0.5391], ["C", 0.1667, 0.5, 0.5257], ["C", 0.3333, 0.8333, 0.5257], ["C", 0.1667, 1.0, 0.5257], ["C", 0.3333, 0.3333, 0.5257], ["C", 0.5, 0.6667, 0.5257], ["C", 0.5, 0.1667, 0.5257], ["C", 0.6667, 0.5, 0.5257], ["C", 0.8333, 0.8333, 0.5257], ["C", 0.6667, 1.0, 0.5257], ["C", 0.8333, 0.3333, 0.5257], ["C", 0.0, 0.6667, 0.5257], ["C", 0.0, 0.1667, 0.5257], ["Si", 0.1667, 0.5, 0.4847], ["Si", 0.3333, 0.8333, 0.4847], ["Si", 0.1667, 1.0, 0.4847], ["Si", 0.3333, 0.3333, 0.4847], ["Si", 0.5, 0.6667, 0.4847], ["Si", 0.5, 0.1667, 0.4847], ["Si", 0.6667, 0.5, 0.4847], ["Si", 0.8333, 0.8333, 0.4847], ["Si", 0.6667, 1.0, 0.4847], ["Si", 0.8333, 0.3333, 0.4847], ["Si", 0.0, 0.6667, 0.4847], ["Si", 0.0, 0.1667, 0.4847], ["C", 0.1667, 0.6667, 0.471], ["C", 0.3333, 0.0, 0.471], ["C", 0.1667, 0.1667, 0.471], ["C", 0.3333, 0.5, 0.471], ["C", 0.5, 0.8333, 0.471], ["C", 0.5, 0.3333, 0.471], ["C", 0.6667, 0.6667, 0.471], ["C", 0.8333, 0.0, 0.471], ["C", 0.6667, 0.1667, 0.471], ["C", 0.8333, 0.5, 0.471], ["C", 0.0, 0.8333, 0.471], ["C", 0.0, 0.3333, 0.471], ["Si", 0.1667, 0.6667, 0.4301], ["Si", 0.3333, 0.0, 0.4301], ["Si", 0.1667, 0.1667, 0.4301], ["Si", 0.3333, 0.5, 0.4301], ["Si", 0.5, 0.8333, 0.4301], ["Si", 0.5, 0.3333, 0.4301], ["Si", 0.6667, 0.6667, 0.4301], ["Si", 0.8333, 0.0, 0.4301], ["Si", 0.6667, 0.1667, 0.4301], ["Si", 0.8333, 0.5, 0.4301], ["Si", 0.0, 0.8333, 0.4301], ["Si", 0.0, 0.3333, 0.4301], ["C", 1.0, 0.5, 0.4166], ["C", 0.1667, 0.8333, 0.4166], ["C", 0.0, 0.0, 0.4166], ["C", 0.1667, 0.3333, 0.4166], ["C", 0.3333, 0.6667, 0.4166], ["C", 0.3333, 0.1667, 0.4166], ["C", 0.5, 0.5, 0.4166], ["C", 0.6667, 0.8333, 0.4166], ["C", 0.5, 1.0, 0.4166], ["C", 0.6667, 0.3333, 0.4166], ["C", 0.8333, 0.6667, 0.4166], ["C", 0.8333, 0.1667, 0.4166], ["Si", 1.0, 0.5, 0.3756], ["Si", 0.1667, 0.8333, 0.3756], ["Si", 0.0, 0.0, 0.3756], ["Si", 0.1667, 0.3333, 0.3756], ["Si", 0.3333, 0.6667, 0.3756], ["Si", 0.3333, 0.1667, 0.3756], ["Si", 0.5, 0.5, 0.3756], ["Si", 0.6667, 0.8333, 0.3756], ["Si", 0.5, 1.0, 0.3756], ["Si", 0.6667, 0.3333, 0.3756], ["Si", 0.8333, 0.6667, 0.3756], ["Si", 0.8333, 0.1667, 0.3756], ["C", 0.1667, 0.6667, 0.3619], ["C", 0.3333, 0.0, 0.3619], ["C", 0.1667, 0.1667, 0.3619], ["C", 0.3333, 0.5, 0.3619], ["C", 0.5, 0.8333, 0.3619], ["C", 0.5, 0.3333, 0.3619], ["C", 0.6667, 0.6667, 0.3619], ["C", 0.8333, 0.0, 0.3619], ["C", 0.6667, 0.1667, 0.3619], ["C", 0.8333, 0.5, 0.3619], ["C", 0.0, 0.8333, 0.3619], ["C", 0.0, 0.3333, 0.3619], ["H", 0.1667, 0.6667, 0.3387], ["H", 0.3333, 0.0, 0.3387], ["H", 0.1667, 0.1667, 0.3387], ["H", 0.3333, 0.5, 0.3387], ["H", 0.5, 0.8333, 0.3387], ["H", 0.5, 0.3333, 0.3387], ["H", 0.6667, 0.6667, 0.3387], ["H", 0.8333, 0.0, 0.3387], ["H", 0.6667, 0.1667, 0.3387], ["H", 0.8333, 0.5, 0.3387], ["H", 0.0, 0.8333, 0.3387], ["H", 0.0, 0.3333, 0.3387], ["Si", 0.9995, 0.5039, 0.9996], ["Si", 0.1614, 0.834, 0.9993], ["Si", 0.0014, 0.003, 0.0008], ["Si", 0.1653, 0.3353, 0.9997], ["Si", 0.3329, 0.6736, 0.0009], ["Si", 0.3364, 0.1737, 0.9998], ["Si", 0.5022, 0.5077, 0.9983], ["Si", 0.6686, 0.8326, 0.0012], ["Si", 0.5071, 0.0038, 0.9988], ["Si", 0.6685, 0.3343, 0.999], ["Si", 0.8291, 0.663, 0.0022], ["Si", 0.8332, 0.1697, 0.0002], ["C", 0.1654, 0.6704, 0.0138], ["C", 0.3341, 0.0012, 0.0115], ["C", 0.1673, 0.1691, 0.014], ["C", 0.333, 0.5031, 0.0123], ["C", 0.5027, 0.8362, 0.0137], ["C", 0.5031, 0.34, 0.0127], ["C", 0.6651, 0.6667, 0.0149], ["C", 0.8345, 0.0027, 0.0134], ["C", 0.6681, 0.169, 0.0141], ["C", 0.8329, 0.4988, 0.0145], ["C", 0.9979, 0.8352, 0.014], ["C", 0.9999, 0.3366, 0.0134], ["Si", 0.1661, 0.6674, 0.0545], ["Si", 0.3335, 1.0, 0.0536], ["Si", 0.1667, 0.167, 0.0546], ["Si", 0.3334, 0.5003, 0.054], ["Si", 0.5005, 0.8341, 0.0545], ["Si", 0.501, 0.3351, 0.0539], ["Si", 0.6658, 0.6659, 0.055], ["Si", 0.8336, 0.0005, 0.0546], ["Si", 0.667, 0.1673, 0.0545], ["Si", 0.8329, 0.499, 0.0547], ["Si", 1.0, 0.834, 0.0548], ["Si", 0.9997, 0.3341, 0.0543], ["C", 0.1667, 0.5, 0.0681], ["C", 0.3333, 0.8333, 0.0681], ["C", 0.1667, 1.0, 0.0681], ["C", 0.3333, 0.3333, 0.0681], ["C", 0.5, 0.6667, 0.0681], ["C", 0.5, 0.1667, 0.0681], ["C", 0.6667, 0.5, 0.0681], ["C", 0.8333, 0.8333, 0.0681], ["C", 0.6667, 1.0, 0.0681], ["C", 0.8333, 0.3333, 0.0681], ["C", 0.0, 0.6667, 0.0681], ["C", 0.0, 0.1667, 0.0681], ["Si", 0.1667, 0.5, 0.1091], ["Si", 0.3333, 0.8333, 0.1091], ["Si", 0.1667, 1.0, 0.1091], ["Si", 0.3333, 0.3333, 0.1091], ["Si", 0.5, 0.6667, 0.1091], ["Si", 0.5, 0.1667, 0.1091], ["Si", 0.6667, 0.5, 0.1091], ["Si", 0.8333, 0.8333, 0.1091], ["Si", 0.6667, 1.0, 0.1091], ["Si", 0.8333, 0.3333, 0.1091], ["Si", 0.0, 0.6667, 0.1091], ["Si", 0.0, 0.1667, 0.1091], ["C", 0.1667, 0.6667, 0.1228], ["C", 0.3333, 0.0, 0.1228], ["C", 0.1667, 0.1667, 0.1228], ["C", 0.3333, 0.5, 0.1228], ["C", 0.5, 0.8333, 0.1228], ["C", 0.5, 0.3333, 0.1228], ["C", 0.6667, 0.6667, 0.1228], ["C", 0.8333, 0.0, 0.1228], ["C", 0.6667, 0.1667, 0.1228], ["C", 0.8333, 0.5, 0.1228], ["C", 0.0, 0.8333, 0.1228], ["C", 0.0, 0.3333, 0.1228], ["Si", 0.1667, 0.6667, 0.1637], ["Si", 0.3333, 0.0, 0.1637], ["Si", 0.1667, 0.1667, 0.1637], ["Si", 0.3333, 0.5, 0.1637], ["Si", 0.5, 0.8333, 0.1637], ["Si", 0.5, 0.3333, 0.1637], ["Si", 0.6667, 0.6667, 0.1637], ["Si", 0.8333, 0.0, 0.1637], ["Si", 0.6667, 0.1667, 0.1637], ["Si", 0.8333, 0.5, 0.1637], ["Si", 0.0, 0.8333, 0.1637], ["Si", 0.0, 0.3333, 0.1637], ["C", 1.0, 0.5, 0.1772], ["C", 0.1667, 0.8333, 0.1772], ["C", 0.0, 0.0, 0.1772], ["C", 0.1667, 0.3333, 0.1772], ["C", 0.3333, 0.6667, 0.1772], ["C", 0.3333, 0.1667, 0.1772], ["C", 0.5, 0.5, 0.1772], ["C", 0.6667, 0.8333, 0.1772], ["C", 0.5, 1.0, 0.1772], ["C", 0.6667, 0.3333, 0.1772], ["C", 0.8333, 0.6667, 0.1772], ["C", 0.8333, 0.1667, 0.1772], ["Si", 1.0, 0.5, 0.2182], ["Si", 0.1667, 0.8333, 0.2182], ["Si", 0.0, 0.0, 0.2182], ["Si", 0.1667, 0.3333, 0.2182], ["Si", 0.3333, 0.6667, 0.2182], ["Si", 0.3333, 0.1667, 0.2182], ["Si", 0.5, 0.5, 0.2182], ["Si", 0.6667, 0.8333, 0.2182], ["Si", 0.5, 1.0, 0.2182], ["Si", 0.6667, 0.3333, 0.2182], ["Si", 0.8333, 0.6667, 0.2182], ["Si", 0.8333, 0.1667, 0.2182], ["C", 0.1667, 0.6667, 0.2319], ["C", 0.3333, 0.0, 0.2319], ["C", 0.1667, 0.1667, 0.2319], ["C", 0.3333, 0.5, 0.2319], ["C", 0.5, 0.8333, 0.2319], ["C", 0.5, 0.3333, 0.2319], ["C", 0.6667, 0.6667, 0.2319], ["C", 0.8333, 0.0, 0.2319], ["C", 0.6667, 0.1667, 0.2319], ["C", 0.8333, 0.5, 0.2319], ["C", 0.0, 0.8333, 0.2319], ["C", 0.0, 0.3333, 0.2319], ["H", 0.1667, 0.6667, 0.2551], ["H", 0.3333, 0.0, 0.2551], ["H", 0.1667, 0.1667, 0.2551], ["H", 0.3333, 0.5, 0.2551], ["H", 0.5, 0.8333, 0.2551], ["H", 0.5, 0.3333, 0.2551], ["H", 0.6667, 0.6667, 0.2551], ["H", 0.8333, 0.0, 0.2551], ["H", 0.6667, 0.1667, 0.2551], ["H", 0.8333, 0.5, 0.2551], ["H", 0.0, 0.8333, 0.2551], ["H", 0.0, 0.3333, 0.2551], ["O", 0.7533, 0.0261, 0.6739], ["O", 0.2984, 0.0681, 0.6794], ["O", 0.6881, 0.7057, 0.9224], ["N", 0.4205, 0.354, 0.676], ["B", 0.9318, 0.6586, 0.6945], ["N", 0.3686, 0.849, 0.6869], ["Al", 0.4864, 0.7499, 0.7757], ["O", 0.4687, 0.3579, 0.8611], ["N", 0.3807, 0.6045, 0.9246], ["O", 0.6779, 0.6471, 0.8378], ["N", 0.9492, 0.7675, 0.9184], ["B", 0.7239, 0.5598, 0.774], ["O", 0.8211, 0.1353, 0.6285], ["O", 0.3162, 0.4007, 0.8169], ["O", 0.9996, 0.5223, 0.9645], ["O", 0.6176, 0.3776, 0.8166], ["O", 0.5601, 0.1179, 0.86], ["O", 0.1231, 0.8223, 0.9635], ["B", 0.9229, 0.6054, 0.7521], ["B", 0.9715, 0.0395, 0.7944], ["O", 0.8569, 0.5262, 0.6826], ["Al", 0.5381, 0.6986, 0.6488], ["O", 0.319, 0.2839, 0.7322], ["O", 0.1484, 0.3468, 0.6274], ["N", 0.6184, 0.1668, 0.6764], ["N", 0.1359, 0.7577, 0.8272], ["O", 0.8202, 0.6502, 0.9674], ["N", 0.1595, 0.8261, 0.6325], ["O", 0.882, 0.6739, 0.6313], ["B", 0.4306, 0.4996, 0.935], ["Al", 0.4126, 0.0129, 0.7949], ["O", 0.006, 0.9513, 0.8101], ["Al", 0.4108, 0.7278, 0.7062], ["N", 0.3567, 0.81, 0.7953], ["B", 0.3099, 0.2008, 0.6681], ["Al", 0.2218, 0.7867, 0.7633], ["O", 0.7748, 0.2329, 0.9121], ["Al", 0.4192, 0.2942, 0.8174], ["O", 0.5889, 0.1293, 0.779], ["O", 0.0339, 0.7093, 0.7719], ["Al", 0.9571, 0.6419, 0.9465], ["Al", 0.7426, 0.2318, 0.8579], ["O", 0.8083, 0.2708, 0.8177], ["O", 0.5704, 0.746, 0.6871], ["Al", 0.4136, 0.4133, 0.7588], ["O", 0.1504, 0.322, 0.9647], ["B", 0.4233, 0.4178, 0.8834], ["N", 0.3104, 0.5269, 0.7162], ["Al", 0.9988, 0.1751, 0.9489], ["N", 0.3057, 0.9427, 0.8676], ["B", 0.0583, 0.2722, 0.8929], ["N", 0.3995, 0.5374, 0.8717], ["Al", 0.2883, 0.3571, 0.7], ["O", 0.3296, 0.7038, 0.9664], ["B", 0.5952, 0.1711, 0.6448], ["O", 0.4447, 0.0889, 0.7297], ["B", 0.2898, 0.5021, 0.8007], ["B", 0.2087, 0.8464, 0.8492], ["O", 0.8684, 0.924, 0.7199], ["O", 0.6798, 0.8166, 0.9659], ["B", 0.0237, 0.772, 0.647], ["N", 0.3306, 0.2301, 0.6332], ["Al", 0.3376, 0.8492, 0.648], ["O", 0.7978, 0.685, 0.7937], ["Al", 0.3422, 0.9626, 0.9083], ["O", 0.9394, 0.1403, 0.8061], ["B", 0.6895, 0.7028, 0.8113], ["Al", 0.8304, 0.4751, 0.6468], ["O", 0.9709, 0.0377, 0.7649], ["O", 0.4924, 0.1357, 0.9185], ["O", 0.0079, 0.0167, 0.9635], ["B", 0.3877, 0.5938, 0.8962], ["B", 0.433, 0.3838, 0.646], ["O", 0.9418, 0.6614, 0.7256], ["Al", 0.1259, 0.1902, 0.6422], ["O", 0.3379, 0.191, 0.9654], ["O", 0.0263, 0.3839, 0.9003], ["N", 0.506, 0.5237, 0.6323], ["N", 0.4967, 0.0294, 0.6316], ["Al", 0.7005, 0.9032, 0.7092], ["O", 0.6708, 0.319, 0.9639], ["Al", 0.0714, 0.9258, 0.9391], ["B", 0.6451, 0.6913, 0.9513], ["B", 0.7497, 0.0043, 0.6429], ["O", 0.2274, 0.0339, 0.9186], ["O", 0.8407, 0.1673, 0.9641], ["O", 0.6182, 0.7641, 0.8002], ["B", 0.7019, 0.1131, 0.6874], ["O", 0.1155, 0.0027, 0.73], ["B", 0.8694, 0.1798, 0.8251], ["Al", 0.3044, 0.1216, 0.7467], ["O", 0.3813, 0.2531, 0.7801], ["Al", 0.3801, 0.2092, 0.9295], ["O", 0.9826, 0.4884, 0.6297], ["O", 0.717, 0.0938, 0.7175], ["Al", 0.5746, 0.0421, 0.743], ["N", 0.5359, 0.8485, 0.741], ["O", 0.2682, 0.9694, 0.7707], ["O", 0.1334, 0.295, 0.868], ["Al", 0.6449, 0.1704, 0.9425], ["O", 0.8871, 0.4905, 0.9131], ["N", 0.6824, 0.8627, 0.6312], ["B", 0.4241, 0.0614, 0.8518], ["O", 0.025, 0.1658, 0.9123], ["N", 0.5203, 0.547, 0.961], ["O", 0.2086, 0.6421, 0.745], ["Al", 0.657, 0.4842, 0.8504], ["Al", 0.437, 0.041, 0.692], ["O", 0.5358, 0.0153, 0.9642], ["O", 0.3698, 0.705, 0.6319], ["Al", 0.2404, 0.4465, 0.8478], ["B", 0.8985, 0.3602, 0.9106], ["O", 0.3326, 0.8042, 0.9199], ["B", 0.3484, 0.7129, 0.9378], ["O", 0.596, 0.5345, 0.7646], ["N", 0.2255, 0.564, 0.8199], ["N", 0.3391, 0.5353, 0.7711], ["B", 0.8122, 0.4995, 0.8902], ["O", 0.7733, 0.4114, 0.8658], ["O", 0.0125, 0.0182, 0.628], ["N", 0.4163, 0.3875, 0.914], ["O", 0.7538, 0.587, 0.8879], ["N", 0.6695, 0.3148, 0.6314], ["Al", 0.1069, 0.9853, 0.69], ["Al", 0.7141, 0.3198, 0.7915], ["B", 0.8043, 0.7037, 0.9107], ["B", 0.241, 0.7046, 0.8146], ["N", 0.0076, 0.7925, 0.678], ["O", 0.39, 0.1062, 0.8253], ["N", 0.8011, 0.4829, 0.7672], ["B", 0.9807, 0.9857, 0.7385], ["Al", 0.9991, 0.7883, 0.8024], ["O", 0.8444, 0.1467, 0.8537], ["B", 0.2712, 0.5567, 0.7433], ["N", 0.1511, 0.1768, 0.6803]]}, "structure_after_r2scan": {"lattice_angstrom": [[9.228, 5.328, 0.0], [-9.228, 5.328, 0.0], [0.0, 0.0, 46.152]], "sites_fractional": [["Si", 0.998, 0.4955, 0.5946], ["Si", 0.1646, 0.8314, 0.5947], ["Si", 0.0012, 0.0009, 0.5924], ["Si", 0.1637, 0.3383, 0.5926], ["Si", 0.3389, 0.6706, 0.5943], ["Si", 0.3318, 0.1737, 0.5957], ["Si", 0.5022, 0.503, 0.5946], ["Si", 0.6717, 0.8395, 0.5933], ["Si", 0.4986, 0.0053, 0.5942], ["Si", 0.6643, 0.3268, 0.5942], ["Si", 0.8408, 0.6677, 0.5944], ["Si", 0.831, 0.1609, 0.5927], ["C", 0.168, 0.6651, 0.5814], ["C", 0.3296, 0.0023, 0.5814], ["C", 0.167, 0.1703, 0.5796], ["C", 0.3353, 0.5034, 0.5805], ["C", 0.5017, 0.8373, 0.5803], ["C", 0.5006, 0.3347, 0.581], ["C", 0.6712, 0.6693, 0.5817], ["C", 0.8358, 1.0, 0.5786], ["C", 0.6666, 0.1648, 0.5794], ["C", 0.8316, 0.4983, 0.5808], ["C", 0.001, 0.8333, 0.5802], ["C", 0.9954, 0.3312, 0.5796], ["Si", 0.1672, 0.6662, 0.5399], ["Si", 0.3322, 0.0006, 0.54], ["Si", 0.167, 0.1672, 0.5392], ["Si", 0.3336, 0.5008, 0.5395], ["Si", 0.5001, 0.8343, 0.5395], ["Si", 0.4998, 0.3333, 0.5398], ["Si", 0.6678, 0.6669, 0.5398], ["Si", 0.8336, 1.0, 0.5386], ["Si", 0.6665, 0.1661, 0.5391], ["Si", 0.8325, 0.4994, 0.5396], ["Si", 0.0001, 0.8331, 0.5393], ["Si", 0.9986, 0.3327, 0.5391], ["C", 0.1667, 0.5, 0.5257], ["C", 0.3333, 0.8333, 0.5257], ["C", 0.1667, 1.0, 0.5257], ["C", 0.3333, 0.3333, 0.5257], ["C", 0.5, 0.6667, 0.5257], ["C", 0.5, 0.1667, 0.5257], ["C", 0.6667, 0.5, 0.5257], ["C", 0.8333, 0.8333, 0.5257], ["C", 0.6667, 1.0, 0.5257], ["C", 0.8333, 0.3333, 0.5257], ["C", 0.0, 0.6667, 0.5257], ["C", 0.0, 0.1667, 0.5257], ["Si", 0.1667, 0.5, 0.4847], ["Si", 0.3333, 0.8333, 0.4847], ["Si", 0.1667, 1.0, 0.4847], ["Si", 0.3333, 0.3333, 0.4847], ["Si", 0.5, 0.6667, 0.4847], ["Si", 0.5, 0.1667, 0.4847], ["Si", 0.6667, 0.5, 0.4847], ["Si", 0.8333, 0.8333, 0.4847], ["Si", 0.6667, 1.0, 0.4847], ["Si", 0.8333, 0.3333, 0.4847], ["Si", 0.0, 0.6667, 0.4847], ["Si", 0.0, 0.1667, 0.4847], ["C", 0.1667, 0.6667, 0.471], ["C", 0.3333, 0.0, 0.471], ["C", 0.1667, 0.1667, 0.471], ["C", 0.3333, 0.5, 0.471], ["C", 0.5, 0.8333, 0.471], ["C", 0.5, 0.3333, 0.471], ["C", 0.6667, 0.6667, 0.471], ["C", 0.8333, 0.0, 0.471], ["C", 0.6667, 0.1667, 0.471], ["C", 0.8333, 0.5, 0.471], ["C", 0.0, 0.8333, 0.471], ["C", 0.0, 0.3333, 0.471], ["Si", 0.1667, 0.6667, 0.4301], ["Si", 0.3333, 0.0, 0.4301], ["Si", 0.1667, 0.1667, 0.4301], ["Si", 0.3333, 0.5, 0.4301], ["Si", 0.5, 0.8333, 0.4301], ["Si", 0.5, 0.3333, 0.4301], ["Si", 0.6667, 0.6667, 0.4301], ["Si", 0.8333, 0.0, 0.4301], ["Si", 0.6667, 0.1667, 0.4301], ["Si", 0.8333, 0.5, 0.4301], ["Si", 0.0, 0.8333, 0.4301], ["Si", 0.0, 0.3333, 0.4301], ["C", 1.0, 0.5, 0.4166], ["C", 0.1667, 0.8333, 0.4166], ["C", 0.0, 0.0, 0.4166], ["C", 0.1667, 0.3333, 0.4166], ["C", 0.3333, 0.6667, 0.4166], ["C", 0.3333, 0.1667, 0.4166], ["C", 0.5, 0.5, 0.4166], ["C", 0.6667, 0.8333, 0.4166], ["C", 0.5, 1.0, 0.4166], ["C", 0.6667, 0.3333, 0.4166], ["C", 0.8333, 0.6667, 0.4166], ["C", 0.8333, 0.1667, 0.4166], ["Si", 1.0, 0.5, 0.3756], ["Si", 0.1667, 0.8333, 0.3756], ["Si", 0.0, 0.0, 0.3756], ["Si", 0.1667, 0.3333, 0.3756], ["Si", 0.3333, 0.6667, 0.3756], ["Si", 0.3333, 0.1667, 0.3756], ["Si", 0.5, 0.5, 0.3756], ["Si", 0.6667, 0.8333, 0.3756], ["Si", 0.5, 1.0, 0.3756], ["Si", 0.6667, 0.3333, 0.3756], ["Si", 0.8333, 0.6667, 0.3756], ["Si", 0.8333, 0.1667, 0.3756], ["C", 0.1667, 0.6667, 0.3619], ["C", 0.3333, 0.0, 0.3619], ["C", 0.1667, 0.1667, 0.3619], ["C", 0.3333, 0.5, 0.3619], ["C", 0.5, 0.8333, 0.3619], ["C", 0.5, 0.3333, 0.3619], ["C", 0.6667, 0.6667, 0.3619], ["C", 0.8333, 0.0, 0.3619], ["C", 0.6667, 0.1667, 0.3619], ["C", 0.8333, 0.5, 0.3619], ["C", 0.0, 0.8333, 0.3619], ["C", 0.0, 0.3333, 0.3619], ["H", 0.1667, 0.6667, 0.3387], ["H", 0.3333, 0.0, 0.3387], ["H", 0.1667, 0.1667, 0.3387], ["H", 0.3333, 0.5, 0.3387], ["H", 0.5, 0.8333, 0.3387], ["H", 0.5, 0.3333, 0.3387], ["H", 0.6667, 0.6667, 0.3387], ["H", 0.8333, 0.0, 0.3387], ["H", 0.6667, 0.1667, 0.3387], ["H", 0.8333, 0.5, 0.3387], ["H", 0.0, 0.8333, 0.3387], ["H", 0.0, 0.3333, 0.3387], ["Si", 0.9988, 0.5018, 0.9996], ["Si", 0.1629, 0.8319, 0.0], ["Si", 0.0019, 0.9997, 0.001], ["Si", 0.1641, 0.3314, 0.9994], ["Si", 0.3334, 0.6686, 0.0004], ["Si", 0.3361, 0.1697, 0.9999], ["Si", 0.5029, 0.502, 0.9985], ["Si", 0.6691, 0.8281, 0.0002], ["Si", 0.5051, 0.998, 0.9993], ["Si", 0.6665, 0.3296, 0.9988], ["Si", 0.827, 0.6618, 0.0029], ["Si", 0.8314, 0.1663, 0.0002], ["C", 0.1661, 0.6674, 0.0135], ["C", 0.334, 0.9985, 0.0118], ["C", 0.1675, 0.1663, 0.0138], ["C", 0.3324, 0.4988, 0.0119], ["C", 0.5026, 0.8315, 0.0134], ["C", 0.5025, 0.335, 0.0128], ["C", 0.6641, 0.6636, 0.0154], ["C", 0.8343, 0.0001, 0.0129], ["C", 0.6672, 0.1657, 0.014], ["C", 0.8314, 0.4969, 0.0139], ["C", 0.9975, 0.832, 0.014], ["C", 0.9986, 0.3341, 0.0129], ["Si", 0.1664, 0.6668, 0.0545], ["Si", 0.3335, 0.9994, 0.0539], ["Si", 0.1669, 0.1668, 0.0546], ["Si", 0.3333, 0.4994, 0.0539], ["Si", 0.5007, 0.833, 0.0544], ["Si", 0.501, 0.3342, 0.054], ["Si", 0.6654, 0.6655, 0.0553], ["Si", 0.8333, 0.0001, 0.0545], ["Si", 0.667, 0.1668, 0.0546], ["Si", 0.8324, 0.4985, 0.0546], ["Si", 0.9997, 0.8335, 0.055], ["Si", 0.9995, 0.3337, 0.0543], ["C", 0.1667, 0.5, 0.0681], ["C", 0.3333, 0.8333, 0.0681], ["C", 0.1667, 1.0, 0.0681], ["C", 0.3333, 0.3333, 0.0681], ["C", 0.5, 0.6667, 0.0681], ["C", 0.5, 0.1667, 0.0681], ["C", 0.6667, 0.5, 0.0681], ["C", 0.8333, 0.8333, 0.0681], ["C", 0.6667, 1.0, 0.0681], ["C", 0.8333, 0.3333, 0.0681], ["C", 0.0, 0.6667, 0.0681], ["C", 0.0, 0.1667, 0.0681], ["Si", 0.1667, 0.5, 0.1091], ["Si", 0.3333, 0.8333, 0.1091], ["Si", 0.1667, 1.0, 0.1091], ["Si", 0.3333, 0.3333, 0.1091], ["Si", 0.5, 0.6667, 0.1091], ["Si", 0.5, 0.1667, 0.1091], ["Si", 0.6667, 0.5, 0.1091], ["Si", 0.8333, 0.8333, 0.1091], ["Si", 0.6667, 1.0, 0.1091], ["Si", 0.8333, 0.3333, 0.1091], ["Si", 0.0, 0.6667, 0.1091], ["Si", 0.0, 0.1667, 0.1091], ["C", 0.1667, 0.6667, 0.1228], ["C", 0.3333, 0.0, 0.1228], ["C", 0.1667, 0.1667, 0.1228], ["C", 0.3333, 0.5, 0.1228], ["C", 0.5, 0.8333, 0.1228], ["C", 0.5, 0.3333, 0.1228], ["C", 0.6667, 0.6667, 0.1228], ["C", 0.8333, 0.0, 0.1228], ["C", 0.6667, 0.1667, 0.1228], ["C", 0.8333, 0.5, 0.1228], ["C", 0.0, 0.8333, 0.1228], ["C", 0.0, 0.3333, 0.1228], ["Si", 0.1667, 0.6667, 0.1637], ["Si", 0.3333, 0.0, 0.1637], ["Si", 0.1667, 0.1667, 0.1637], ["Si", 0.3333, 0.5, 0.1637], ["Si", 0.5, 0.8333, 0.1637], ["Si", 0.5, 0.3333, 0.1637], ["Si", 0.6667, 0.6667, 0.1637], ["Si", 0.8333, 0.0, 0.1637], ["Si", 0.6667, 0.1667, 0.1637], ["Si", 0.8333, 0.5, 0.1637], ["Si", 0.0, 0.8333, 0.1637], ["Si", 0.0, 0.3333, 0.1637], ["C", 1.0, 0.5, 0.1772], ["C", 0.1667, 0.8333, 0.1772], ["C", 0.0, 0.0, 0.1772], ["C", 0.1667, 0.3333, 0.1772], ["C", 0.3333, 0.6667, 0.1772], ["C", 0.3333, 0.1667, 0.1772], ["C", 0.5, 0.5, 0.1772], ["C", 0.6667, 0.8333, 0.1772], ["C", 0.5, 1.0, 0.1772], ["C", 0.6667, 0.3333, 0.1772], ["C", 0.8333, 0.6667, 0.1772], ["C", 0.8333, 0.1667, 0.1772], ["Si", 1.0, 0.5, 0.2182], ["Si", 0.1667, 0.8333, 0.2182], ["Si", 0.0, 0.0, 0.2182], ["Si", 0.1667, 0.3333, 0.2182], ["Si", 0.3333, 0.6667, 0.2182], ["Si", 0.3333, 0.1667, 0.2182], ["Si", 0.5, 0.5, 0.2182], ["Si", 0.6667, 0.8333, 0.2182], ["Si", 0.5, 1.0, 0.2182], ["Si", 0.6667, 0.3333, 0.2182], ["Si", 0.8333, 0.6667, 0.2182], ["Si", 0.8333, 0.1667, 0.2182], ["C", 0.1667, 0.6667, 0.2319], ["C", 0.3333, 0.0, 0.2319], ["C", 0.1667, 0.1667, 0.2319], ["C", 0.3333, 0.5, 0.2319], ["C", 0.5, 0.8333, 0.2319], ["C", 0.5, 0.3333, 0.2319], ["C", 0.6667, 0.6667, 0.2319], ["C", 0.8333, 0.0, 0.2319], ["C", 0.6667, 0.1667, 0.2319], ["C", 0.8333, 0.5, 0.2319], ["C", 0.0, 0.8333, 0.2319], ["C", 0.0, 0.3333, 0.2319], ["H", 0.1667, 0.6667, 0.2551], ["H", 0.3333, 0.0, 0.2551], ["H", 0.1667, 0.1667, 0.2551], ["H", 0.3333, 0.5, 0.2551], ["H", 0.5, 0.8333, 0.2551], ["H", 0.5, 0.3333, 0.2551], ["H", 0.6667, 0.6667, 0.2551], ["H", 0.8333, 0.0, 0.2551], ["H", 0.6667, 0.1667, 0.2551], ["H", 0.8333, 0.5, 0.2551], ["H", 0.0, 0.8333, 0.2551], ["H", 0.0, 0.3333, 0.2551], ["O", 0.7536, 0.0134, 0.6738], ["O", 0.2965, 0.0531, 0.6784], ["O", 0.7024, 0.6889, 0.9226], ["N", 0.4223, 0.3395, 0.6757], ["B", 0.9326, 0.6446, 0.6945], ["N", 0.3649, 0.8334, 0.6865], ["Al", 0.4762, 0.7206, 0.7755], ["O", 0.4632, 0.3302, 0.8613], ["N", 0.3995, 0.5963, 0.9246], ["O", 0.6628, 0.606, 0.836], ["N", 0.9644, 0.7662, 0.9182], ["B", 0.7128, 0.5266, 0.7724], ["O", 0.8172, 0.1261, 0.6285], ["O", 0.309, 0.3657, 0.8169], ["O", 0.9937, 0.5202, 0.9644], ["O", 0.6066, 0.3365, 0.8148], ["O", 0.5446, 0.0891, 0.8607], ["O", 0.1255, 0.8213, 0.9641], ["B", 0.9167, 0.575, 0.7514], ["B", 0.9649, 0.0054, 0.7962], ["O", 0.8556, 0.5133, 0.6826], ["Al", 0.5348, 0.6887, 0.648], ["O", 0.3137, 0.2565, 0.7312], ["O", 0.1464, 0.3372, 0.6275], ["N", 0.6179, 0.1532, 0.6763], ["N", 0.1251, 0.7195, 0.8287], ["O", 0.8129, 0.6551, 0.9668], ["N", 0.1569, 0.8176, 0.6323], ["O", 0.8797, 0.6653, 0.6312], ["B", 0.452, 0.493, 0.9351], ["Al", 0.3992, 0.9778, 0.7945], ["O", 0.0028, 0.9121, 0.809], ["Al", 0.4031, 0.708, 0.7057], ["N", 0.3438, 0.7757, 0.7958], ["B", 0.3108, 0.1874, 0.667], ["Al", 0.2087, 0.7516, 0.7635], ["O", 0.7784, 0.2227, 0.9093], ["Al", 0.4079, 0.2565, 0.816], ["O", 0.5732, 0.0937, 0.7787], ["O", 0.0233, 0.6678, 0.7735], ["Al", 0.9665, 0.6514, 0.9481], ["Al", 0.7201, 0.1963, 0.871], ["O", 0.839, 0.2511, 0.8028], ["O", 0.5647, 0.7305, 0.6867], ["Al", 0.4027, 0.3805, 0.7583], ["O", 0.1424, 0.313, 0.9644], ["B", 0.4274, 0.3983, 0.8837], ["N", 0.3079, 0.5052, 0.7156], ["Al", 0.9941, 0.1631, 0.9494], ["N", 0.2936, 0.9112, 0.8684], ["B", 0.0563, 0.2466, 0.8936], ["N", 0.3917, 0.5095, 0.8721], ["Al", 0.2874, 0.3367, 0.6995], ["O", 0.3296, 0.6891, 0.9656], ["B", 0.594, 0.1611, 0.6448], ["O", 0.438, 0.0675, 0.7291], ["B", 0.2809, 0.4678, 0.8005], ["B", 0.1944, 0.8102, 0.8508], ["O", 0.8567, 0.9027, 0.7214], ["O", 0.6889, 0.807, 0.9655], ["B", 0.0212, 0.7611, 0.6469], ["N", 0.3277, 0.2197, 0.6328], ["Al", 0.3344, 0.8383, 0.6475], ["O", 0.788, 0.6508, 0.7926], ["Al", 0.3484, 0.9476, 0.9087], ["O", 0.9334, 0.0908, 0.8133], ["B", 0.6783, 0.667, 0.8099], ["Al", 0.8287, 0.4659, 0.6464], ["O", 0.9626, 0.0154, 0.7666], ["O", 0.5048, 0.1214, 0.9186], ["O", 0.0093, 0.0103, 0.9636], ["B", 0.3909, 0.5758, 0.8961], ["B", 0.4331, 0.3741, 0.6459], ["O", 0.9484, 0.6446, 0.7259], ["Al", 0.1255, 0.1808, 0.6417], ["O", 0.3376, 0.181, 0.9653], ["O", 0.036, 0.3661, 0.9021], ["N", 0.5031, 0.5135, 0.6321], ["N", 0.4932, 0.02, 0.6314], ["Al", 0.6932, 0.8843, 0.7087], ["O", 0.6687, 0.3103, 0.9634], ["Al", 0.0823, 0.9296, 0.9385], ["B", 0.6786, 0.6783, 0.9535], ["B", 0.7489, 0.9943, 0.6425], ["O", 0.2415, 0.0291, 0.9184], ["O", 0.8331, 0.162, 0.9629], ["O", 0.6094, 0.7315, 0.799], ["B", 0.6981, 0.0962, 0.6873], ["O", 0.1053, 0.9828, 0.7301], ["B", 0.866, 0.1681, 0.8215], ["Al", 0.2946, 0.0918, 0.7461], ["O", 0.3659, 0.217, 0.7793], ["Al", 0.3976, 0.2009, 0.9304], ["O", 0.9815, 0.4822, 0.6294], ["O", 0.7034, 0.0671, 0.7175], ["Al", 0.56, 0.0116, 0.7427], ["N", 0.522, 0.8195, 0.7408], ["O", 0.2597, 0.9353, 0.7692], ["O", 0.1242, 0.2629, 0.8683], ["Al", 0.6545, 0.159, 0.9447], ["O", 0.8979, 0.4801, 0.9103], ["N", 0.6794, 0.8534, 0.6307], ["B", 0.4087, 0.029, 0.8521], ["O", 0.0135, 0.1379, 0.9129], ["N", 0.5351, 0.5354, 0.9615], ["O", 0.199, 0.61, 0.7451], ["Al", 0.6446, 0.4437, 0.8474], ["Al", 0.4348, 0.0266, 0.6913], ["O", 0.5341, 0.0051, 0.9648], ["O", 0.3678, 0.6961, 0.6312], ["Al", 0.2349, 0.4129, 0.8479], ["B", 0.9096, 0.3542, 0.9093], ["O", 0.3462, 0.7908, 0.9189], ["B", 0.3614, 0.7003, 0.9375], ["O", 0.5829, 0.5007, 0.7646], ["N", 0.2183, 0.5292, 0.82], ["N", 0.3274, 0.5002, 0.7709], ["B", 0.8158, 0.4887, 0.8886], ["O", 0.7572, 0.3845, 0.8667], ["O", 0.0095, 0.0101, 0.6277], ["N", 0.4342, 0.3778, 0.9143], ["O", 0.7764, 0.5894, 0.8859], ["N", 0.6671, 0.3058, 0.6314], ["Al", 0.1055, 0.9727, 0.6895], ["Al", 0.7109, 0.2869, 0.7884], ["B", 0.8194, 0.6964, 0.9095], ["B", 0.2318, 0.669, 0.8152], ["N", 0.0062, 0.7793, 0.6782], ["O", 0.3738, 0.0693, 0.8252], ["N", 0.788, 0.4518, 0.7641], ["B", 0.9709, 0.964, 0.7396], ["Al", 0.9861, 0.7456, 0.8035], ["O", 0.8314, 0.1629, 0.8503], ["B", 0.264, 0.5278, 0.7427], ["N", 0.1505, 0.1628, 0.6796]]}, "definitions": "The barrier for holes is the channel's valence edge less the insulator's, and that for electrons is the insulator's conduction edge less the channel's. By our own rule, the glass's valence edge passes over one filled level for every 20 anions, which in oxides usually puts it 0.2 to 0.7 eV under the highest, and with nitrogen can put it further. Its conduction edge passes over up to as many empty levels that are spread over fewer than ten atoms.", "run_times": ["r²SCAN and HSE06 on the channel's crystal (8 atoms): 8 s on 16 vCPUs (Intel Xeon).", "melt, quench and vibrations of the glass with PET-MAD, 6 runs (134 atoms): 3,518 to 6,356 s each on 4 vCPUs (AMD EPYC).", "r²SCAN relaxation of the glass in the DFT code, 6 runs (134 atoms): 129 to 418 s each on 16 vCPUs (AMD EPYC, Intel Xeon).", "levels of the glass in the DFT code, once with HSE06 and twice with dielectric-dependent PBE0, 6 runs (134 atoms): 173 to 423 s each on 16 vCPUs (AMD EPYC, Intel Xeon).", "melt and quench of the insulator on the channel with PET-MAD, 10 runs (303 atoms): 1,075 to 1,946 s each on 16 vCPUs (AMD EPYC, Intel Xeon).", "r²SCAN relaxation of the stack in the DFT code, 10 runs (399 atoms): 224 to 490 s each on 16 vCPUs (Intel Xeon)."]}